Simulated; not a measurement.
{"formula": "Rb2WBr6", "space_group": "C2/m", "property": "a calculation that gave no result", "of": {"calculation": "magnetocrystalline anisotropy", "settings": {"functional": "r2SCAN", "self-consistent": false}}, "method": {"name": "magnetocrystalline anisotropy, for the crystal as relaxed in r²SCAN+U+rVV10 (U = 3 eV on W)", "program": "dft"}, "notes": ["The remaining notes are on the crystal's structure and ground state.", "The magnetic orders were compared without spin–orbit coupling, which is strong on W, and can change which is lowest.", "r²SCAN+U+rVV10 can choose the wrong magnetic order, or give one to a crystal that really has none.", "With a U, an order of the d orbitals can distort a crystal far more than it really does."], "caution": "The crystal's structure or ground state is in some doubt; see the notes after the results.", "structure": {"cell": {"a": 12.842, "b": 7.371, "c": 7.375, "beta": 124.73}, "sites": [["Rb", "4i", 0.2499, 0, 0.7493], ["W", "2a", 0, 0, 0], ["Br", "4i", 0.2426, 0, 0.2425], ["Br", "8j", 0.0002, 0.2444, 0.7558]], "relaxed_in": "r²SCAN+U+rVV10 (U = 3 eV on W)", "starting_structure": "a measured one from the Crystallography Open Database"}, "ground_state": {"method": "r²SCAN+U+rVV10", "program": "dft", "energy_above_hull_meV_per_atom": 0, "magnetic_order": "antiferromagnetic"}, "notes_on_the_results": {"notes": ["The anisotropy is not settled, since second variation couldn't be solved, and self-consistent runs alone aren't made for an order of so low a symmetry. The finest k-mesh has 36 points, with a smearing of 0.05 eV.", "The remaining notes are on the crystal's structure and ground state.", "The crystal's structure is within 0.1 Å of space group Fm-3m.", "The crystal's relaxation began in space group Fm-3m with 9 atoms in the primitive cell, and didn't keep that symmetry.", "The gap in r²SCAN+U+rVV10 may be too narrow, but a U on Mo or W can also open a gap in a crystal that is really a metal."]}, "run_times": {"this_calculation": ["r²SCAN single point with force-theorem magnetic anisotropy, stopped by an error (18 atoms, 18 k-points, spin-polarised): 65 s on 16 vCPUs (AMD EPYC).", "r²SCAN single point (18 atoms, 18 k-points, spin-polarised): 39 s on 4 vCPUs (AMD EPYC).", "r²SCAN single point (18 atoms, 36 k-points, spin-polarised): 21 s on 16 vCPUs (AMD EPYC).", "pymatgen, Ewald sums of magnetic dipoles: 1 s on 4 vCPUs (AMD EPYC).", "Together these used 26 vCPU-minutes."]}}